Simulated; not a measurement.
{"formula": "InP", "crystal": "InP", "space_group": "F-43m", "property": "how much a point defect lowers the lattice thermal conductivity", "of": {"defect": "Mn on In's site", "site": "4a (0, 0, 0)", "charge": -1, "unpaired_electrons": 5, "guest's_distance_from_that_site_in_r²SCAN_Å": 0.0, "masses_amu": {"Mn": 54.9, "In": 114.8}, "1e20_per_cm3_as_percent_of_the_atoms": 0.26}, "series": ["Defects on In's site in InP, at a charge of −1, as scatterers of heat", "Mn on In's site in InP, at each charge, as a scatterer of heat", "Mn on In's site in different crystals, at a charge of −1, as a scatterer of heat"], "method": {"programs": "VASP 6.6.1 for the forces, phono3py 4.13 for three-phonon scattering and the Boltzmann equation, FourPhonon 1.3 for four-phonon scattering, and our own scripts for the sum over the three lowest branches, isotope scattering (by Tamura's formula), relaxations, force constants and T-matrix", "steps": ["The defect's spin and starting structure were taken from a separate search of ours in VASP, among several structures. By that search's energies in r²SCAN+rVV10, set against HSE06's band edges, this is its stable charge for Fermi levels from 0.26 to 1.42 eV above the valence-band top, in a gap of 1.42 eV.", "It was relaxed in r²SCAN in supercells of 64 and 216 sites, and from r²SCAN's structure in HSE06 and in PBEsol in 64, each at that method's own lattice constants, in a uniform background charge, with its spin held. Since one k-point can distort a defect in the small supercell, r²SCAN relaxed it there with 4 symmetric ones, and the force that one alone then leaves was taken out of the other two methods' relaxations. Its distances and stretching constants are given for the large supercell in r²SCAN, and for the small one in the other two. ", "In each of those, force constants were calculated for the guest and its first neighbours, and for any far-moved or spin-bearing atoms and their neighbours, by moves of ±0.02 Å, with symmetry used for equivalent atoms. In r²SCAN's small supercell that was done for the nearest 17 atoms, out to about the second neighbours, and every method takes the outer ones' part from there. HSE06 and PBEsol take the change from the small supercell to the large one from r²SCAN. Further out, to about 12 Å, the change in the force constants comes from the defect's strain and the pure crystal's third-order constants.", "Each phonon's rate of scattering is the T-matrix's, which holds to all orders for one defect in an endless crystal (after Mingo and others, 2010). It's averaged over the defect's orientations, multiplied by the concentration, and added to the phonon's other rates. A rate that is given for a frequency is a weighted mean over the phonons within about 12% of it, each scaled to it as the fourth power (or within about 20% and as the square, for the pure crystal's). So near a sharp resonance it can be far from the rate at that very frequency. Mass and bonds interfere, so their separate parts don't add up to the whole. A resonance here is a frequency at which one scattering channel's phase shift rises through an odd multiple of π/2, where that channel scatters as strongly as it can. It may be sharp or very broad, and is counted only if the shift goes on by at least 0.1π before it falls back. The shifts are found with the crystal's spectrum smoothed over about 0.2% of its highest frequency, so a resonance that needs a sharper feature of that spectrum, such as a flat band's edge, isn't counted. In 200 tests on coarser grids of frequencies and wavevectors, 96% gave the same result within 3%. In the others the lowest resonance moved by up to 60%, or was found on only one grid.", "The pure crystal was relaxed in each method, at 0 K and with no thermal expansion. HSE06's was relaxed in r²SCAN with the hybrid's change in the forces and stress added, as found in a supercell of 64 atoms.", "Its harmonic force constants come from moving each atom by ±0.02 Å, in r²SCAN in a supercell of 216 atoms. HSE06's and PBEsol's are those, plus the method's own difference from r²SCAN in 64 atoms. Each supercell has one k-point, away from Γ, and a cutoff of 420 eV. The host's In has its d shell in the PAW core. The dipoles' long-range part has VASP's Born charges in PBEsol, and the electronic permittivity in r²SCAN from our DFT code. It's multiplied by 1.01 in HSE06 and 0.87 in PBEsol, as fitted to their distant force constants.", "Its third- and fourth-order constants were fitted to the forces in small, randomly shaken supercells, in r²SCAN and in PBEsol. HSE06 has no fit of its own. It takes r²SCAN's, with the third order multiplied by 1.04, the ratio of the two methods' cubic forces in one shaken supercell.", "The conductivity is the lattice's alone, with three-phonon, four-phonon and natural isotope scattering, and is a mean over directions unless one is named. Relaxation times were summed over a mesh of 29,791 wavevectors, except in the three lowest branches, which our own script summed over 6,000 distinct ones that crowd towards Γ. There the three- and four-phonon rates are interpolated, with the three-phonon ones near Γ calculated on meshes two and four times as fine. For longer waves than were calculated, both are taken to fall as the square of the frequency. What the full solution of the Boltzmann equation adds to the relaxation times' result was taken from a mesh of 9,261 wavevectors, and the tunnelling between branches was added."], "known_error": "This method missed our pass mark against measurements at 300 K. For 11 impurities that give few free carriers, r²SCAN's added thermal resistivity is typically off by a factor of 1.6, either way, where the mark was 1.5. The worst three are off by 2.5 to 3, and the conductivity itself typically by 22%. Of 21 pairs of their samples that differ clearly, 15 are in the right order. A twelfth impurity gave no result. It's much worse for dopants that give free carriers. For five in Si, 3C-SiC and GaN, the measured added resistivity is typically four times r²SCAN's, and can be far more, probably because the carriers' own scattering is left out. So these values aren't those of a crystal with that many free carriers. The change in the force constants is cut off beyond the nearest atoms, in every method alike. Against r²SCAN's own forces for a frozen sound wave, on ten dopants, that put the bonds' part of the scattering off by about 10% in the middle of the acoustic band, and by a typical factor of 1.5 (2.7 at worst) at the lowest frequencies tested, either way. Against published calculations of 12 defects, r²SCAN's added resistivity is within 40% for nine. For three shallow dopants it's about two to four times smaller than theirs, which we haven't explained."}, "results": {"r²SCAN": {"mean_conductivity_at_300_K_without_free_carriers_W_per_m_K": {"pure": 63.4, "1e17 per cm³": 63.4, "1e18 per cm³": 62.7, "1e19 per cm³": 57.5, "1e20 per cm³": 36.7, "1e21 per cm³": 15.6}, "defects_per_cm3_that_lower_it_by": {"a tenth": 1.1e+19, "half": 1.6e+20}, "with_1e20_defects_per_cm3": {"fall_at_300_K_percent": 42, "added_thermal_resistivity_at_300_K_m_K_per_kW": 11, "conductivity_at_300_K_with_part_of_the_scattering_W_per_m_K": {"the change of mass alone": 41.5, "the change of the bonds alone": 47.5}, "other_conductivities_W_per_m_K": {"at 200 K": {"pure": 114, "with_defects": 52.9}, "at 400 K": {"pure": 41.8, "with_defects": 27.9}, "at 600 K": {"pure": 23.1, "with_defects": 18.0}, "with boundaries that limit free paths to 20 nm, at 300 K": {"pure": 5.05, "with_defects": 4.12}, "with boundaries that limit free paths to 100 nm, at 300 K": {"pure": 14.2, "with_defects": 9.88}, "with boundaries that limit free paths to 1000 nm, at 300 K": {"pure": 36.9, "with_defects": 22.0}}, "below_which_half_of_the_heat_is_carried_by_relaxation_times_at_300_K": {"frequency_THz": {"pure": 1.5}, "free_path_nm": {"pure": 620}}, "mean_scattering_rates_of_phonons_at_300_K_per_ns": {"0.5 THz": {"by_the_defects": 0.028, "by_their_mass_alone": 0.014, "by_their_bonds_alone": 0.015, "in_the_pure_crystal": 1.2}, "1 THz": {"by_the_defects": 0.56, "by_their_mass_alone": 0.27, "by_their_bonds_alone": 0.34, "in_the_pure_crystal": 5.0}, "1.5 THz": {"by_the_defects": 4.6, "by_their_mass_alone": 2.1, "by_their_bonds_alone": 2.6, "in_the_pure_crystal": 5.9}, "2 THz": {"by_the_defects": 25, "by_their_mass_alone": 13, "by_their_bonds_alone": 12, "in_the_pure_crystal": 20}}}, "lowest_resonance": "none up to 3.2 THz, below which over 90% of the pure crystal's heat is carried", "the_guest's_neighbours": [{"to": "4 P", "distance_Å": 2.46, "stretching_constant_eV_per_Å2": 4.3}], "In's_neighbours_in_the_pure_crystal": [{"to": "4 P", "distance_Å": 2.58, "stretching_constant_eV_per_Å2": 5.6}], "principal_stiffnesses_against_moving_that_atom_alone_eV_per_Å2": {"Mn": [6.9, 6.9, 6.9], "In in the pure crystal": [9.1, 9.1, 9.1]}}, "HSE06": {"mean_conductivity_at_300_K_without_free_carriers_W_per_m_K": {"pure": 70.2, "1e17 per cm³": 70.1, "1e18 per cm³": 69.4, "1e19 per cm³": 63.6, "1e20 per cm³": 40.3, "1e21 per cm³": 16.7}, "defects_per_cm3_that_lower_it_by": {"a tenth": 1.1e+19, "half": 1.5e+20}, "with_1e20_defects_per_cm3": {"fall_at_300_K_percent": 43, "added_thermal_resistivity_at_300_K_m_K_per_kW": 11, "conductivity_at_300_K_with_part_of_the_scattering_W_per_m_K": {"the change of mass alone": 45.7, "the change of the bonds alone": 50.2}, "other_conductivities_W_per_m_K": {"at 200 K": {"pure": 124, "with_defects": 57.4}, "at 400 K": {"pure": 46.4, "with_defects": 30.7}, "at 600 K": {"pure": 26.5, "with_defects": 20.4}, "with boundaries that limit free paths to 20 nm, at 300 K": {"pure": 5.17, "with_defects": 4.31}, "with boundaries that limit free paths to 100 nm, at 300 K": {"pure": 14.8, "with_defects": 10.6}, "with boundaries that limit free paths to 1000 nm, at 300 K": {"pure": 39.8, "with_defects": 23.9}}, "below_which_half_of_the_heat_is_carried_by_relaxation_times_at_300_K": {"frequency_THz": {"pure": 1.6}, "free_path_nm": {"pure": 690}}, "mean_scattering_rates_of_phonons_at_300_K_per_ns": {"0.5 THz": {"by_the_defects": 0.026, "by_their_mass_alone": 0.012, "by_their_bonds_alone": 0.015, "in_the_pure_crystal": 1.1}, "1 THz": {"by_the_defects": 0.5, "by_their_mass_alone": 0.23, "by_their_bonds_alone": 0.33, "in_the_pure_crystal": 4.9}, "1.5 THz": {"by_the_defects": 3.8, "by_their_mass_alone": 1.7, "by_their_bonds_alone": 2.7, "in_the_pure_crystal": 4.6}, "2 THz": {"by_the_defects": 18, "by_their_mass_alone": 9.5, "by_their_bonds_alone": 10, "in_the_pure_crystal": 17}}}, "lowest_resonance": "none up to 3.5 THz, below which over 90% of the pure crystal's heat is carried", "the_guest's_neighbours": [{"to": "4 P", "distance_Å": 2.49, "stretching_constant_eV_per_Å2": 4.3}], "In's_neighbours_in_the_pure_crystal": [{"to": "4 P", "distance_Å": 2.56, "stretching_constant_eV_per_Å2": 5.8}], "principal_stiffnesses_against_moving_that_atom_alone_eV_per_Å2": {"Mn": [6.9, 6.9, 6.9], "In in the pure crystal": [9.4, 9.4, 9.4]}}, "PBEsol": {"mean_conductivity_at_300_K_without_free_carriers_W_per_m_K": {"pure": 52.4, "1e17 per cm³": 52.4, "1e18 per cm³": 51.8, "1e19 per cm³": 47.2, "1e20 per cm³": 30.1, "1e21 per cm³": 13.5}, "defects_per_cm3_that_lower_it_by": {"a tenth": 9.9e+18, "half": 1.6e+20}, "with_1e20_defects_per_cm3": {"fall_at_300_K_percent": 43, "added_thermal_resistivity_at_300_K_m_K_per_kW": 14, "conductivity_at_300_K_with_part_of_the_scattering_W_per_m_K": {"the change of mass alone": 35.8, "the change of the bonds alone": 36.8}, "other_conductivities_W_per_m_K": {"at 200 K": {"pure": 97.6, "with_defects": 44.1}, "at 400 K": {"pure": 34.2, "with_defects": 22.7}, "at 600 K": {"pure": 18.5, "with_defects": 14.4}, "with boundaries that limit free paths to 20 nm, at 300 K": {"pure": 4.65, "with_defects": 3.71}, "with boundaries that limit free paths to 100 nm, at 300 K": {"pure": 12.4, "with_defects": 8.35}, "with boundaries that limit free paths to 1000 nm, at 300 K": {"pure": 30.6, "with_defects": 17.8}}, "below_which_half_of_the_heat_is_carried_by_relaxation_times_at_300_K": {"frequency_THz": {"pure": 1.4}, "free_path_nm": {"pure": 630}}, "mean_scattering_rates_of_phonons_at_300_K_per_ns": {"0.5 THz": {"by_the_defects": 0.039, "by_their_mass_alone": 0.016, "by_their_bonds_alone": 0.024, "in_the_pure_crystal": 1.5}, "1 THz": {"by_the_defects": 0.94, "by_their_mass_alone": 0.32, "by_their_bonds_alone": 0.64, "in_the_pure_crystal": 4.5}, "1.5 THz": {"by_the_defects": 9.1, "by_their_mass_alone": 2.9, "by_their_bonds_alone": 6.3, "in_the_pure_crystal": 9.6}, "2 THz": {"by_the_defects": 43, "by_their_mass_alone": 20, "by_their_bonds_alone": 28, "in_the_pure_crystal": 27}}}, "lowest_resonance": {"frequency_THz": 2.7}, "the_guest's_neighbours": [{"to": "4 P", "distance_Å": 2.4, "stretching_constant_eV_per_Å2": 4.6}], "In's_neighbours_in_the_pure_crystal": [{"to": "4 P", "distance_Å": 2.57, "stretching_constant_eV_per_Å2": 5.6}], "principal_stiffnesses_against_moving_that_atom_alone_eV_per_Å2": {"Mn": [7.4, 7.4, 7.4], "In in the pure crystal": [8.9, 8.9, 8.9]}}}, "agreement": "At 300 K, 1e20 of these defects per cm³ lower the mean conductivity by 42% in r²SCAN, 43% in HSE06 and 43% in PBEsol. So the methods roughly agree on the added resistivity, whose largest value is 1.34 times the smallest. Beside that of the In that it replaces, the guest's mean stiffness is 24% lower in r²SCAN, 26% lower in HSE06 and 17% lower in PBEsol. In r²SCAN the change of mass alone scatters more than that of the bonds; in HSE06 and PBEsol the changes of mass and of the bonds scatter about equally. The lowest resonance is at 2.7 THz in PBEsol, but r²SCAN and HSE06 have none in the range that was searched.", "structure": {"host": {"cell_in_Å": {"r²SCAN": {"a": 5.947}, "HSE06": {"a": 5.922}, "PBEsol": {"a": 5.932}}, "sites_in_r²SCAN": [["In", "4a", 0.0, 0.0, 0.0], ["P", "4c", 0.25, 0.25, 0.25]], "starting_structure": "a measured one from the Crystallography Open Database"}, "the_guest's_place_in_r²SCAN_as_fractions_of_the_cell": [0.0, 0.0, 0.0], "nearby_atoms_in_r²SCAN_in_Å_from_the_guest_with_x_along_a_and_y_in_the_plane_of_a_and_b": [["Mn", 0.0, 0.0, 0.0], ["P", 1.42, 1.42, 1.42], ["P", -1.42, -1.42, 1.42], ["P", -1.42, 1.42, -1.42], ["P", 1.42, -1.42, -1.42], ["In", 2.94, 2.94, 0.03], ["In", -0.03, 2.94, -2.94], ["In", 2.94, 0.03, 2.94], ["In", -0.03, -2.94, 2.94], ["In", 2.94, -2.94, -0.03], ["In", 2.94, -0.03, -2.94], ["In", -2.94, -0.03, 2.94], ["In", -2.94, -2.94, 0.03], ["In", -2.94, 0.03, -2.94], ["In", 0.03, -2.94, -2.94], ["In", -2.94, 2.94, -0.03], ["In", 0.03, 2.94, 2.94]]}, "notes": {"on all the methods": ["These values are for this defect alone, spread at random, with no clusters or precipitates. The higher concentrations may be far more than the crystal can dissolve.", "A charged defect comes with free carriers or with other defects that balance its charge, and their own scattering is left out, as is any heat that carriers conduct. For a shallow dopant, the free carriers can scatter more than the dopant does.", "The charge's pull on the ions is included only within the supercell. In 16 tests in r²SCAN, carrying it on to 11 Å by Coulomb's law typically raised the added resistivity by about 10% (from −4 to +21%), so it's probably a little low here, unless other charges screen that pull. The rates at the lowest frequencies typically rose by half, and at most nearly threefold, while some others fell. In 56 more tests it moved the lowest resonance by over 10% in about a tenth, and at most by a factor of two.", "Scattering by the defect's spin, or by its hopping between equivalent distortions, is left out.", "Spin–orbit coupling is left out.", "In r²SCAN, the added resistivity at 1e20 per cm³ changes by 1.4% without the finest mesh of wavevectors, by relaxation times, and by 22% if the second neighbours' own force constants come from the strain alone. So the change in the bonds reaches far, and some of it probably lies beyond the atoms that were moved.", "The pure crystal's own force constants and scattering rates were calculated once beforehand, in 161 core-hours, which the runs below leave out.", "VASP prints its BRMIX warning once in a charged cell's first, rough run, since that starts from neutral atoms' density. That one is harmless."], "on PBEsol": ["Left free, it lost some of the symmetry of r²SCAN's structure in the small supercell, but gained under 1 meV by that. The single k-point lacks that symmetry too and is the likely cause, so it was relaxed again with the symmetry held, and that is the structure used."]}, "run_times": ["r²SCAN relaxation in VASP, 3 runs (64 to 216 atoms): 863 to 5,473 s each on 32 vCPUs (AMD EPYC, Intel Xeon).", "r²SCAN relaxation in VASP (64 atoms): 437 s on 16 vCPUs (Intel Xeon).", "r²SCAN force constants in VASP (64 atoms): 888 s on 16 vCPUs (AMD EPYC).", "the change in the force constants, and the supercell's stability, 4 runs: 2 to 3 s each on 4 vCPUs (AMD EPYC, Intel Xeon).", "r²SCAN force constants in VASP, 2 runs (216 atoms): 3,076 to 3,135 s each on 32 vCPUs (AMD EPYC, Intel Xeon).", "the T-matrix, and the Boltzmann equation in phono3py, 3 runs: 266 to 379 s each on 16 vCPUs (AMD EPYC, Intel Xeon).", "the scattering's phase shifts, for any resonances, 3 runs: 84 to 102 s each on 16 vCPUs (AMD EPYC).", "HSE06 relaxation in VASP (64 atoms): 848 s on 32 vCPUs (AMD EPYC).", "HSE06 single point, with the orbitals' phases, in VASP (64 atoms): 321 s on 32 vCPUs (Intel Xeon).", "HSE06 force constants in VASP (64 atoms): 1,542 s on 32 vCPUs (AMD EPYC).", "PBEsol relaxation in VASP, 2 runs (64 atoms): 149 to 633 s each on 16 vCPUs (AMD EPYC).", "PBEsol force constants in VASP (64 atoms): 479 s on 16 vCPUs (AMD EPYC)."]}